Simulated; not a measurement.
{"formula": "Ca2Os2Ge2C", "space_group": "C2/m", "property": "electric field gradients and quadrupole couplings", "method": {"name": "r²SCAN", "program": "dft", "known_error": "These runs use's own PAW data, which differ from the ground state's."}, "notes": ["The gradients are for atoms at rest. Vzz is the tensor's principal value of largest size. A coupling is the size of eQVzz/h, for the isotope's tabulated quadrupole moment Q (Stone, IAEA, INDC(NDS)-0833, 2021).", "Spin–orbit coupling is left out, which can move the gradients at and beside Os. In our tests it moved some heavy elements' by next to nothing, and Bi's in Bi₂Se₃ by over half.", "We haven't compared a gradient at Os with measurement, so the known error doesn't cover it."], "caution": "Some of these results are doubtful; see the notes after them.", "values": {"sites": {"Ca": {"Vzz_1e21_V_per_m2": -0.7, "asymmetry": 0.58, "isotope": "43Ca", "quadrupole_coupling_size_MHz": 0.687, "highest_NQR_line_MHz": 0.142}, "Os": {"Vzz_1e21_V_per_m2": -5.68, "asymmetry": 0.2, "Vzz_axis": "at 32° to its shortest bond (to C)", "isotope": "189Os", "quadrupole_coupling_size_MHz": 118, "highest_NQR_line_MHz": 59.4}, "Ge": {"Vzz_1e21_V_per_m2": 10.2, "asymmetry": 0.62, "isotope": "73Ge", "quadrupole_coupling_size_MHz": 48.5, "highest_NQR_line_MHz": 7.83}, "C": {"Vzz_1e21_V_per_m2": -3.98, "asymmetry": 0.37}}}, "structure": {"cell": {"a": 11.068, "b": 4.141, "c": 7.143, "beta": 129.03}, "sites": [["Ca", "4i", 0.4334, 0, 0.7051], ["Os", "4i", 0.1988, 0, 0.0886], ["Ge", "4i", 0.1566, 0, 0.7045], ["C", "2a", 0, 0, 0]], "relaxed_in": "r²SCAN", "starting_structure": "a calculated one, made by putting other elements into a structure from the Materials Project or the Crystallography Open Database and relaxing it with the learned potential PET-OMat"}, "ground_state": {"method": "r²SCAN", "program": "dft", "energy_above_hull_meV_per_atom": 0, "magnetic_order": "none"}, "notes_on_the_results": {"notes": ["By Löwdin's projections in the DFT code, Os's d orbitals hold 7.05 electrons, and dxy + dx²−y² − (dxz + dyz)/2 − dz² is +0.19, with z along the axis of Vzz. These counts move charge from anions to cations, so they compare only between sites with like neighbours, and to about 0.03 electron. A positive imbalance makes Vzz more positive, but uneven p orbitals, which aren't counted, often outweigh it.", "At Ca, Ge and C, a coarser mesh of k-points may change the gradient by up to a quarter, or by 0.04 × 10²¹ V/m² where it is small."]}, "run_times": {"this_property": ["r²SCAN single point with electric field gradients (7 atoms, 3,200 k-points): 31 s on 16 vCPUs (Intel Xeon).", "r²SCAN single point with electric field gradients on a coarser k-mesh as a check (7 atoms, 1,512 k-points): 2.5 min on 4 vCPUs (Intel Xeon).", "r²SCAN single point (7 atoms, 720 k-points): 13 s on 16 vCPUs (Intel Xeon).", "Together these used 22 vCPU-minutes."]}}